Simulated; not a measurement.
{"title": "On fluorinated β-Ga₂O₃(010), with 11.6 F per nm², one Ga atom takes 1 NMe₂ in exchange for the surface's halide", "sort": "ligand exchange", "process": "A model of a step in thermal atomic layer etching. Materials and reagents are varied systematically, so this pair needn't be a known or workable etch.", "surface": "fluorinated β-Ga₂O₃(010), with 11.6 F per nm². The reacting atom is one of the top Ga atoms, chosen for its bonds to F. It starts with 3 F and 2 O as neighbours, of which no F is terminal.", "notation": "Each energy is that of its equation's right side less the left, so it's negative where energy is released. What isn't in square brackets is a gas. NMe₂ is dimethylamide.", "series": [{"series": "On fluorides and fluorinated surfaces, a metal atom takes 1 NMe₂ in exchange for the surface's halide", "what_changes": "the surface", "here": "fluorinated β-Ga₂O₃(010), with 11.6 F per nm²"}, {"series": "On fluorinated β-Ga₂O₃(010), with 11.6 F per nm², one Ga atom takes 1 of an anionic ligand in exchange for the surface's halide", "what_changes": "the ligand", "here": "NMe₂"}, {"series": "On fluorinated β-Ga₂O₃(010), with 11.6 F per nm², one Ga atom takes one NMe₂ after another", "what_changes": "their number", "here": 1}], "method": {"slab": "The slab was cut from the bulk crystal, with 6 planes, of which the lowest 2 are held. Some of the top layer's O were each exchanged for two F, at places that were sought with the learned potential PET-MAD and ranked in r²SCAN+rVV10. Its back has the same ending, which is held too. For this record DFT relaxed all but the 48 held atoms of the slab's 136 (Ga₄₈O₅₆F₃₂), in a periodic cell of 11.59 by 12.21 Å at 104° (1.37 nm²) that is 30 Å high.", "dft": "Plane-wave PAW DFT in our DFT code, with a cutoff of 570 eV (around which the plane waves fade out), the Γ point alone, Gaussian smearing of 0.02 eV and a dipole correction. Each gas is one molecule in a box, at the same cutoff. Structures were converged on r²SCAN+rVV10's own forces, to 0.03 eV/Å unless a doubt says otherwise, by our optimiser, in which a learned potential only chooses the next point. Each energy is then a single point with a search for lower electronic states, magnetic ones included. The values in HSE06-D3(BJ), rev-vdW-DF2, RPBE and ωB97M-V are such single points on r²SCAN+rVV10's structures, and not those methods' own minima or saddles. RPBE has no dispersion term, so can put a state that dispersion binds, as it does a large adsorbed molecule, far too high.", "search": "Each changed surface was searched with the potential PET-MAD-S 1.6, learned from r²SCAN without spin, with D3(BJ) added, in 144 to 624 relaxations from random starts, short hot dynamics, ligands placed anew and hops of anions. Only forms in which every ligand is whole and bonded to the reacting atom, and no other metal atom has moved by over 1.6 Å, were counted. Those counts include a deeper search, from new starts and with more moves of anions, for the surface without its Ga atom and 3 F. The vacancy was also searched without the limit on moves. Molecules' shapes and spins were searched with the learned potential OrbMol-v2. DFT relaxed the lowest one or few of each, and its own lowest is given. A lower form may exist."}, "known_errors": ["This sort missed our check against the temperatures at which chlorosilanes and TiCl₄ begin to etch fluoride powders, which tests only an order. Over 17 cases, the energy of an atom's whole removal from one flat face in r²SCAN+rVV10 put 28 of 38 like pairs (74%) in the measured order, where the mark was 75% and chance gives 50%. Those cases rest on seven slabs, and no other ligand or sort of surface was tested.", "A search with twice the effort and another seed led DFT to a form of one of the changed surfaces over 0.1 eV lower in 11 of 46 repeated cases (by up to 1.33 eV). Those repeats were made without any deeper search. On halides, slabs with 1.5 to 2.1 times the atoms changed 12 cases' energies by 0.076 eV on average (2.1% of their mean size), and by at most 0.22. VASP, on the same structures and where it found the same total moments, changed 26 cases' energies by 0.035 eV on average (1.3% of their mean size), and by at most 0.18. A finer k-mesh changed 24 cases' energies by 0.007 eV on average (0.2% of their mean size), and by at most 0.08.", "With two or more ligands on the atom, one search alone can miss a far lower form. ", "Molecules and crystals passed our check of the changes between like cases, against measured or tabulated enthalpies, which include the vibrations that these energies lack. r²SCAN+rVV10's mean errors, with their shares of the enthalpies' mean size, were 0.17 eV (5%) for 19 sublimations of halides, 0.10 eV (9%) for 13 gaseous dimers and adducts, 0.31 eV (33%) for 9 gas reactions that each exchange two to four F for Cl (half of it from InF₃ alone) and 0.33 eV (35%) for 4 reactions that form gaseous acetylacetonates. In the first two groups its values mostly lie above the enthalpies. On r²SCAN+rVV10's structures the four shares were 4, 8, 50 and 52% in HSE06-D3(BJ); 11, 10, 39 and 46% in rev-vdW-DF2; 43, 42, 41 and 53% in RPBE; 4, 5, 35 and 24% in ωB97M-V.", "Energies are electronic ones, extrapolated to no smearing, with no zero-point, thermal or entropy terms and no spin–orbit coupling. They hold for this slab and coverage, and the slab's size wasn't varied for this case.", "These are differences between minima. No barrier was calculated, nor any decomposition of the ligands, and each gas is the one written molecule, though some would condense or form larger ones."], "values": [{"quantity": "energy to take up the last ligand from its acid", "definition": "[the starting surface] + HNMe₂ → [the surface with 1 NMe₂ on its Ga atom and 1 F fewer] + HF", "eV": {"r²SCAN+rVV10": -0.48, "HSE06-D3(BJ)": -0.57, "rev-vdW-DF2": -0.56, "RPBE": 0.02, "ωB97M-V": -0.54}, "agreement": "The 4 methods with dispersion agree on the sign, and span 0.09 eV, or 19% of r²SCAN+rVV10's value."}, {"quantity": "energy for the atom to leave with its ligands", "definition": "[the surface with 1 NMe₂ on its Ga atom and 1 F fewer] → [the surface without its Ga atom and 3 F] + GaF₂(NMe₂)", "eV": {"r²SCAN+rVV10": 5.68, "HSE06-D3(BJ)": 5.11, "rev-vdW-DF2": 4.73, "RPBE": 2.51, "ωB97M-V": 5.66}, "agreement": "The 4 methods with dispersion agree on the sign, and span 0.95 eV, or 17% of r²SCAN+rVV10's value. RPBE, without dispersion, has the same sign as r²SCAN+rVV10."}, {"quantity": "energy for the atom to leave as its plain halide", "definition": "[the starting surface] → [the surface without its Ga atom and 3 F] + GaF₃", "eV": {"r²SCAN+rVV10": 4.97, "HSE06-D3(BJ)": 4.35, "rev-vdW-DF2": 3.98, "RPBE": 2.21, "ωB97M-V": 4.9}, "agreement": "The 4 methods with dispersion agree on the sign, and span 0.99 eV, or 20% of r²SCAN+rVV10's value. RPBE, without dispersion, has the same sign as r²SCAN+rVV10."}, {"quantity": "energy of the whole removal from this site", "definition": "[the starting surface] + HNMe₂ → [the surface without its Ga atom and 3 F] + GaF₂(NMe₂) + HF", "eV": {"r²SCAN+rVV10": 5.21, "HSE06-D3(BJ)": 4.54, "rev-vdW-DF2": 4.17, "RPBE": 2.53, "ωB97M-V": 5.12}, "agreement": "The 4 methods with dispersion agree on the sign, and span 1.04 eV, or 20% of r²SCAN+rVV10's value. RPBE, without dispersion, has the same sign as r²SCAN+rVV10."}, {"quantity": "energy of the vacancy's healing", "definition": "[the surface without its Ga atom and 3 F] → [the surface without its Ga atom and 3 F, with its other metal atoms free to change sites]", "eV": {"r²SCAN+rVV10": -1.22, "HSE06-D3(BJ)": -1.05, "rev-vdW-DF2": -0.94, "RPBE": -0.64, "ωB97M-V": -1.12}, "agreement": "The 4 methods with dispersion agree on the sign, and span 0.28 eV, or 23% of r²SCAN+rVV10's value. RPBE, without dispersion, has the same sign as r²SCAN+rVV10."}, {"quantity": "dimerisation energy of the product", "definition": "2 GaF₂(NMe₂) → (GaF₂(NMe₂))₂", "eV": {"r²SCAN+rVV10": -2.74, "HSE06-D3(BJ)": -2.54, "rev-vdW-DF2": -2.4, "RPBE": -1.77, "ωB97M-V": -2.64}, "agreement": "The 4 methods with dispersion agree on the sign, and span 0.34 eV, or 12% of r²SCAN+rVV10's value. RPBE, without dispersion, has the same sign as r²SCAN+rVV10."}, {"quantity": "energy to take up the last ligand from another reagent", "definition": "[the starting surface] + Ga(NMe₂)₃ → [the surface with 1 NMe₂ on its Ga atom and 1 F fewer] + GaF(NMe₂)₂", "eV": {"r²SCAN+rVV10": -1.21, "HSE06-D3(BJ)": -1.25, "rev-vdW-DF2": -1.26, "RPBE": -0.89, "ωB97M-V": -1.24}, "agreement": "The 4 methods with dispersion agree on the sign, and span 0.05 eV, or 4% of r²SCAN+rVV10's value. RPBE, without dispersion, has the same sign as r²SCAN+rVV10."}, {"quantity": "energy of the whole removal from this site by that reagent", "definition": "[the starting surface] + Ga(NMe₂)₃ → [the surface without its Ga atom and 3 F] + GaF₂(NMe₂) + GaF(NMe₂)₂", "eV": {"r²SCAN+rVV10": 4.47, "HSE06-D3(BJ)": 3.86, "rev-vdW-DF2": 3.48, "RPBE": 1.62, "ωB97M-V": 4.42}, "agreement": "The 4 methods with dispersion agree on the sign, and span 0.99 eV, or 22% of r²SCAN+rVV10's value. RPBE, without dispersion, has the same sign as r²SCAN+rVV10."}], "notes": ["The energies of leaving and removal are to the vacancy at the atom's own site. Adding the energy of healing gives them once its neighbours have moved."], "states": {"about": "All of these are r²SCAN+rVV10's, unless a key names another method. An atom's number is its place in the cell, and a bonded neighbour is any atom within about 1.3 times the sum of the covalent radii. A slab's gap and edges are those of the whole thin slab at its k-points, surface states and underside included, so they aren't the material's own. Where a molecule has no bound empty level, its LUMO is a state of its box. The dipole is the whole cell's, and is positive where its positive end is on top. Numbers differ from state to state. Positions are those of the reacting atom, its ligands and their bonded neighbours, or of the atoms around a vacancy, with the vacuum along +z.", "each": [{"state": "the starting surface", "formula": "Ga₄₈O₅₆F₃₂", "bonded_neighbours_Å": {"Ga125": "O102 1.85, O116 1.87, F109 1.93, F131 1.94, F129 1.98"}, "bonds_that_tie_it_to_the_surface_Å": {"Ga125": [1.85, 1.87, 1.93, 1.94, 1.98]}, "bader_charges_e": {"Ga125": 2.11}, "gap_eV": {"r²SCAN+rVV10": 3.34, "HSE06-D3(BJ)": 4.58}, "band_edges_from_the_vacuum_eV": {"r²SCAN+rVV10": {"highest_filled": -8.92, "lowest_empty": -5.59}, "HSE06-D3(BJ)": {"highest_filled": -9.83, "lowest_empty": -5.24}}, "dipole_e_Å": 0.0, "positions_Å": "O102 4.33 -0.01 13.62; F109 5.69 2.14 14.81; O116 2.88 2.11 14.84; Ga125 4.26 0.91 15.23; F129 5.79 0.00 16.08; F131 2.89 0.00 16.27"}, {"state": "the surface with 1 NMe₂ on its Ga atom and 1 F fewer", "formula": "Ga₄₈C₂H₆NO₅₆F₃₁", "bonded_neighbours_Å": {"Ga125": "O102 1.86, O116 1.89, F109 1.94, F129 2.12, N136 2.03"}, "bonds_that_tie_it_to_the_surface_Å": {"Ga125": [1.86, 1.89, 1.94, 2.12]}, "ligands'_bonds_to_metal_atoms_Å": ["NMe₂: N136–Ga125 2.03, N136–Ga127 2.03"], "rise_from_its_starting_place_Å": 0.04, "bader_charges_e": {"Ga125": 1.98, "N136": -1.2, "sum over the ligands": -0.35}, "gap_eV": {"r²SCAN+rVV10": 3.25, "HSE06-D3(BJ)": 4.33}, "band_edges_from_the_vacuum_eV": {"r²SCAN+rVV10": {"highest_filled": -8.14, "lowest_empty": -4.88}, "HSE06-D3(BJ)": {"highest_filled": -8.87, "lowest_empty": -4.54}}, "dipole_e_Å": 0.5, "positions_Å": "O102 4.34 -0.01 13.63; F109 5.64 2.09 14.85; O116 2.84 2.09 14.80; Ga125 4.20 0.86 15.27; Ga127 1.59 -0.85 15.27; F129 5.91 -0.06 16.12; N136 2.89 0.00 16.57; C137 2.29 1.04 17.45; C138 3.50 -1.04 17.45; H139 1.74 1.77 16.87; H140 3.07 1.55 18.02; H141 1.61 0.56 18.15; H142 4.05 -1.77 16.87; H143 4.18 -0.55 18.15; H144 2.71 -1.55 18.02"}, {"state": "HNMe₂", "formula": "C₂H₇N", "bonded_neighbours_Å": {"H1": "N2 1.01"}, "bader_charges_e": {"H1": 0.34, "N2": -1.03}}, {"state": "HF", "formula": "HF", "bonded_neighbours_Å": {"H1": "F2 0.92"}, "bader_charges_e": {"H1": 0.72, "F2": -0.72}}, {"state": "the surface without its Ga atom and 3 F", "formula": "Ga₄₇O₅₆F₂₉", "other_starts_relaxed_by_dft_lie_higher_by_eV": [0.31], "bonded_neighbours_Å": {"Ga125": "F129 1.74, O103 1.90, O102 1.94, O115 1.96, O113 2.07", "O115": "Ga117 1.78, Ga99 1.89, Ga125 1.96", "O102": "Ga81 1.84, Ga98 1.87, Ga125 1.94", "Ga117": "F131 1.72, F110 1.94, O115 1.78, O90 1.88", "F129": "Ga125 1.74", "F127": "Ga124 1.72", "Ga97": "O112 1.91, O101 1.92, O85 1.93, O105 2.07, O73 2.13, F110 1.94", "Ga124": "F127 1.72, F109 1.87, O114 1.83, O101 1.87"}, "gap_eV": {"r²SCAN+rVV10": 3.19, "HSE06-D3(BJ)": 4.46}, "dipole_e_Å": -0.48, "positions_Å": "Ga97 4.27 13.74 13.60; O102 1.35 11.76 13.66; O115 -0.17 13.72 14.86; Ga117 1.11 14.94 15.05; Ga124 4.48 10.82 15.21; Ga125 -0.06 11.77 14.98; F127 4.19 11.77 16.62; F129 -0.16 11.69 16.72"}, {"state": "GaF₂(NMe₂)", "formula": "GaC₂H₆NF₂", "bonded_neighbours_Å": {"Ga1": "F2 1.73, F3 1.73, N4 1.78"}, "bader_charges_e": {"Ga1": 1.89, "F2": -0.72, "F3": -0.72, "N4": -1.28}, "homo_lumo_gap_eV": {"r²SCAN+rVV10": 4.11, "HSE06-D3(BJ)": 5.01}, "positions_Å": "Ga1 7.44 7.96 8.93; F2 6.15 8.04 7.78; F3 6.94 7.86 10.59; N4 9.15 7.97 8.45; C5 10.23 7.91 9.41; C6 9.57 8.06 7.07; H7 9.84 7.84 10.43; H8 10.86 8.80 9.35; H9 10.86 7.03 9.23; H10 8.70 8.11 6.40; H11 10.17 7.19 6.78; H12 10.17 8.96 6.90"}, {"state": "GaF₃", "formula": "GaF₃", "bonded_neighbours_Å": {"Ga1": "F4 1.72, F2 1.72, F3 1.72"}, "bader_charges_e": {"Ga1": 2.07, "F4": -0.69}}, {"state": "the surface without its Ga atom and 3 F, with its other metal atoms free to change sites", "formula": "Ga₄₇O₅₆F₂₉", "other_starts_relaxed_by_dft_lie_higher_by_eV": [0.27, 0.5], "bonded_neighbours_Å": {"Ga124": "O112 1.88, O114 1.89, O102 1.91, O103 1.95, F127 1.94", "O114": "Ga116 1.81, Ga124 1.89, Ga99 1.94", "O102": "Ga81 1.82, Ga98 1.89, Ga124 1.91", "Ga116": "F130 1.72, F126 1.92, O114 1.81, O90 1.85", "F127": "Ga125 1.87, Ga124 1.94", "Ga97": "O85 1.89, O111 1.89, O101 1.93, O105 2.02, O73 2.20, F126 1.94", "Ga98": "O86 1.87, O112 1.88, O102 1.89, O107 1.96, O74 1.98", "Ga125": "F128 1.86, F127 1.87, F110 1.90, F109 1.90, O103 2.02, O104 2.03"}, "gap_eV": {"r²SCAN+rVV10": 3.37, "HSE06-D3(BJ)": 4.61}, "dipole_e_Å": -0.31}, {"state": "(GaF₂(NMe₂))₂", "formula": "Ga₂C₄H₁₂N₂F₄", "bonded_neighbours_Å": {"Ga1": "F3 1.75, F2 1.75, N4 1.98, N16 1.98", "Ga13": "F14 1.75, F15 1.75, N16 1.98, N4 1.98"}, "bader_charges_e": {"Ga1": 1.92, "Ga13": 1.92, "F15": -0.74, "N16": -1.26}}, {"state": "Ga(NMe₂)₃", "formula": "GaC₆H₁₈N₃", "bonded_neighbours_Å": {"Ga1": "N11 1.81, N20 1.81, N2 1.81"}, "bader_charges_e": {"Ga1": 1.65, "N20": -1.27}}, {"state": "GaF(NMe₂)₂", "formula": "GaC₄H₁₂N₂F", "bonded_neighbours_Å": {"Ga1": "F2 1.76, N3 1.79, N12 1.79"}, "bader_charges_e": {"Ga1": 1.75, "F2": -0.75, "N12": -1.28}}]}, "run_times": ["r²SCAN+rVV10 relaxation in our DFT code, with the learned potential PET-MAD choosing the steps, 8 runs (132 to 144 atoms): 33 to 250 s each on 16 vCPUs (AMD EPYC).", "r²SCAN+rVV10 single point in our DFT code, with a search for lower electronic states, 8 runs (132 to 144 atoms): 56 to 221 s each on 16 vCPUs (AMD EPYC, Intel Xeon).", "search for low forms with the learned potential PET-MAD and D3(BJ), 3 runs (132 to 144 atoms): 1,734 to 3,575 s each on 16 vCPUs (AMD EPYC, Intel Xeon).", "search for low forms with the learned potential PET-MAD and D3(BJ), 3 runs (132 to 136 atoms): 1,759 to 1,982 s each on 32 vCPUs (AMD EPYC, Intel Xeon).", "rev-vdW-DF2 single point in our DFT code, with a search for lower electronic states, 4 runs (132 to 144 atoms): 44 to 153 s each on 16 vCPUs (AMD EPYC, AMD EPYC 9755).", "RPBE single point in our DFT code, with a search for lower electronic states, 4 runs (132 to 144 atoms): 32 to 135 s each on 16 vCPUs (AMD EPYC, Intel Xeon).", "HSE06-D3(BJ) single point in our DFT code, with a search for lower electronic states, 3 runs (132 to 136 atoms): 14 to 20 s each on one H200.", "ωB97M-V single point in our DFT code, with a search for lower electronic states, 3 runs (132 to 136 atoms): 28 to 46 s each on one H200.", "HSE06-D3(BJ) single point in our DFT code, with a search for lower electronic states (144 atoms): 374 s on 16 vCPUs (AMD EPYC).", "ωB97M-V single point in our DFT code, with a search for lower electronic states (144 atoms): 2,842 s on 16 vCPUs (Intel Xeon).", "search for a molecule's low forms with the learned potential OrbMol-v2, 7 runs (2 to 28 atoms): 16 to 105 s each on 8 vCPUs (AMD EPYC, Intel Xeon).", "r²SCAN+rVV10 relaxation of a molecule in our DFT code, with the learned potential OrbMol-v2 choosing the steps, 7 runs (2 to 28 atoms): 12 to 44 s each on 16 vCPUs (AMD EPYC).", "r²SCAN+rVV10 single point of a molecule in our DFT code, with a search for lower electronic states, 4 runs (2 to 12 atoms): 29 to 94 s each on 8 vCPUs (AMD EPYC, AMD EPYC 9755).", "rev-vdW-DF2 single point of a molecule in our DFT code, with a search for lower electronic states, 4 runs (2 to 12 atoms): 18 to 65 s each on 8 vCPUs (AMD EPYC, AMD EPYC 9755).", "RPBE single point of a molecule in our DFT code, with a search for lower electronic states, 4 runs (2 to 12 atoms): 9 to 40 s each on 8 vCPUs (AMD EPYC, AMD EPYC 9755).", "HSE06-D3(BJ) single point of a molecule in our DFT code, with a search for lower electronic states, 3 runs (2 to 10 atoms): 19 to 29 s each on 8 vCPUs (AMD EPYC).", "ωB97M-V single point of a molecule in our DFT code, with a search for lower electronic states, 3 runs (2 to 10 atoms): 61 to 83 s each on 8 vCPUs (AMD EPYC).", "HSE06-D3(BJ) single point of a molecule in our DFT code, with a search for lower electronic states, 2 runs (12 to 24 atoms): 33 to 53 s each on 16 vCPUs (AMD EPYC).", "ωB97M-V single point of a molecule in our DFT code, with a search for lower electronic states, 2 runs (12 to 24 atoms): 136 to 242 s each on 16 vCPUs (AMD EPYC, Intel Xeon).", "r²SCAN+rVV10 single point of a molecule in our DFT code, with a search for lower electronic states, 3 runs (20 to 28 atoms): 36 to 46 s each on 16 vCPUs (AMD EPYC).", "rev-vdW-DF2 single point of a molecule in our DFT code, with a search for lower electronic states, 3 runs (20 to 28 atoms): 24 to 33 s each on 16 vCPUs (AMD EPYC).", "RPBE single point of a molecule in our DFT code, with a search for lower electronic states, 3 runs (20 to 28 atoms): 15 to 23 s each on 16 vCPUs (AMD EPYC).", "HSE06-D3(BJ) single point of a molecule in our DFT code, with a search for lower electronic states, 2 runs (20 to 28 atoms): 13 to 15 s each on one H200.", "ωB97M-V single point of a molecule in our DFT code, with a search for lower electronic states, 2 runs (20 to 28 atoms): 17 to 29 s each on one H200."]}